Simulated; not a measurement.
{"material": "amorphous Al₀.₆Sr₀.₄O₁.₃ on InAs", "family": "amorphous insulators on silicon, germanium and other cubic channels", "design": {"channel": "InAs", "host": "Al", "guest": "Sr", "share": 0.4, "nitrogen": 0}, "what": "one periodic stack of amorphous Al₀.₆Sr₀.₄O₁.₃ and InAs(001), with two interfaces", "formula": "Al44In48Sr29As40O107", "method": "A stack is periodic, with two abrupt interfaces on InAs(001), and has no native oxide, interlayer, hydrogen or fixed charge. Both of the channel's faces end in In. The insulator has just enough extra anions to take the electrons of the faces' cut bonds. The insulator was melted and quenched between the faces by the learned potential PET-MAD, with every mass set to 25 u, under restraints that keep the channel whole, its back bonds free of anions, the anions apart and the film unpolarised. Then r²SCAN relaxed it for up to about eight steps at one k-point, with the channel's inner planes held, and lined up the two sides by the potentials at their atoms. The insulator's edges are medians over 6 cells of the glass alone, which PET-MAD quenched and r²SCAN relaxed. They are from PBE0 with 1/ε∞ of exact exchange, in one snapshot of PET-MAD's zero-point and 300 K vibrations. The channel's edges are HSE06's at r²SCAN's lattice, with the valence edge raised as spin–orbit coupling raises r²SCAN's. The code is our DFT code, but for the channel's lattice and spin–orbit shift and the glass's ε∞, which are VASP's.", "check_against_measurements": {"summary": "This method failed its check, against internal photoemission from one group on 12 channels and photoemission from seven groups on silicon. Between channels, a change in the insulator's conduction edge over the channel's valence edge was 0.68 eV off (root mean square), where 0.5 was allowed and predicting no change gives 0.70. A change of insulator was 0.69 eV off for electrons, against 0.64, and 0.87 for holes, against 0.92. Without silica, both were about twice as far off as predicting no change. Against internal photoemission, the conduction edges of insulators other than silica lay 0.5 eV too low on silicon, on average, and 0.5 eV too high on germanium. Barriers for holes were 0.7 eV too high on average, and Al₂O₃'s and HfO₂'s on silicon 0.9 to 2.3 eV too high. Nine of the alloy channels weren't compared, SiGe among them. The channel's gap, which the barrier for electrons subtracts, is unchecked, as are the density, the permittivity and the bonds.", "properties": {}}, "caveats": ["The potential feels no long-range field, and it sets where the ions near the interface end up, and so the interface's dipole. Melting eight pairs again in r²SCAN moved their mean barriers by up to 0.7 eV, and the standard errors leave that out.", "A stack has a gap if r²SCAN gives it over 0.3 eV at its one k-point. The others are averaged in, and the mean is unsound if they are the majority.", "By our own rule, a cell is partly crystallised if its cations' strongest Bragg peak is over half a perfect crystal's. Glassy ones have 0.15 to 0.4 of it, and some lie between.", "The hybrid's gaps of these glasses can miss those of real films by about 2 eV either way. Silica's is 9.9 eV against a measured 8.9 (Afanas'ev and Stesmans, 2000)."], "against_photoemission": "This very pair wasn't compared. In the check's Al₂O₃ on InAs, the insulator's conduction edge over the channel's valence edge is 0.26 eV above one group's measured value, and the barrier for holes is 0.80 eV above what follows from that group's gap of the insulator. This design may miss by another amount.", "this_stack": {"electron_barrier_ev": 3.884, "hole_barrier_ev": 2.037, "r2scan_gap_at_one_k_point_ev": 1.325}, "mean_of_all_stacks": {"electron_barrier_ev": 3.319, "hole_barrier_ev": 2.602, "percent_with_a_gap": 100.0}, "partly_crystallised": false, "strongest_bragg_peak_of_the_cations": 0.106, "mean_atom_of_the_channel_faces": {"bonds_to_insulator_anions": 2.125, "bonds_to_insulator_cations": 0.25, "bonds_along_the_face": 0.0, "share_with_under_four_bonds": 0.062}, "largest_force_left_ev_angstrom": 0.084, "quench_ps": 13.8, "structure_from_learned_potential": {"lattice_angstrom": [[12.219, 0.0, 0.0], [0.0, 12.219, 0.0], [0.0, 0.0, 34.922]], "sites_fractional": [["In", 0.0224, 0.0607, 0.4406], ["In", 0.2527, 0.2301, 0.4361], ["In", 0.0195, 0.4663, 0.4378], ["In", 0.2574, 0.8012, 0.4356], ["In", 0.5006, 0.9979, 0.4475], ["In", 0.7498, 0.2811, 0.4319], ["In", 0.4971, 0.5251, 0.4218], ["In", 0.7365, 0.7162, 0.4447], ["As", 0.1354, 0.3562, 0.3897], ["As", 0.3912, 0.119, 0.396], ["As", 0.1101, 0.9003, 0.3947], ["As", 0.3568, 0.6526, 0.3897], ["As", 0.6202, 0.3867, 0.3861], ["As", 0.8692, 0.1361, 0.395], ["As", 0.6334, 0.8739, 0.4018], ["As", 0.891, 0.6204, 0.4005], ["In", 0.9967, 0.2476, 0.3477], ["In", 0.2537, 0.004, 0.3501], ["In", 0.0001, 0.7518, 0.3515], ["In", 0.2487, 0.5014, 0.3493], ["In", 0.4989, 0.2481, 0.3482], ["In", 0.7486, 0.9963, 0.3523], ["In", 0.5079, 0.761, 0.3507], ["In", 0.7622, 0.5118, 0.3497], ["As", 0.125, 0.125, 0.3061], ["As", 0.375, 0.375, 0.3061], ["As", 0.125, 0.625, 0.3061], ["As", 0.375, 0.875, 0.3061], ["As", 0.625, 0.125, 0.3061], ["As", 0.875, 0.375, 0.3061], ["As", 0.625, 0.625, 0.3061], ["As", 0.875, 0.875, 0.3061], ["In", 0.0, 0.0, 0.2624], ["In", 0.25, 0.25, 0.2624], ["In", 0.0, 0.5, 0.2624], ["In", 0.25, 0.75, 0.2624], ["In", 0.5, 0.0, 0.2624], ["In", 0.75, 0.25, 0.2624], ["In", 0.5, 0.5, 0.2624], ["In", 0.75, 0.75, 0.2624], ["As", 0.125, 0.375, 0.2187], ["As", 0.375, 0.125, 0.2187], ["As", 0.125, 0.875, 0.2187], ["As", 0.375, 0.625, 0.2187], ["As", 0.625, 0.375, 0.2187], ["As", 0.875, 0.125, 0.2187], ["As", 0.625, 0.875, 0.2187], ["As", 0.875, 0.625, 0.2187], ["In", 0.0, 0.25, 0.1749], ["In", 0.25, 0.0, 0.1749], ["In", 0.0, 0.75, 0.1749], ["In", 0.25, 0.5, 0.1749], ["In", 0.5, 0.25, 0.1749], ["In", 0.75, 0.0, 0.1749], ["In", 0.5, 0.75, 0.1749], ["In", 0.75, 0.5, 0.1749], ["As", 0.125, 0.125, 0.1312], ["As", 0.375, 0.375, 0.1312], ["As", 0.125, 0.625, 0.1312], ["As", 0.375, 0.875, 0.1312], ["As", 0.625, 0.125, 0.1312], ["As", 0.875, 0.375, 0.1312], ["As", 0.625, 0.625, 0.1312], ["As", 0.875, 0.875, 0.1312], ["In", 0.9976, 0.0018, 0.0865], ["In", 0.2556, 0.246, 0.088], ["In", 0.9995, 0.5039, 0.0857], ["In", 0.2493, 0.7518, 0.0856], ["In", 0.4867, 0.014, 0.088], ["In", 0.7496, 0.2498, 0.0862], ["In", 0.4929, 0.5044, 0.0883], ["In", 0.7647, 0.738, 0.091], ["As", 0.1275, 0.3699, 0.0455], ["As", 0.3836, 0.143, 0.0402], ["As", 0.1318, 0.89, 0.0417], ["As", 0.3882, 0.6395, 0.0435], ["As", 0.6191, 0.3792, 0.0454], ["As", 0.875, 0.1269, 0.0409], ["As", 0.6368, 0.8807, 0.0607], ["As", 0.8958, 0.649, 0.0398], ["In", 0.0494, 0.2037, 0.0011], ["In", 0.2279, 0.0447, 0.9967], ["In", 0.0134, 0.8029, 0.9864], ["In", 0.2787, 0.4816, 0.0104], ["In", 0.5202, 0.2746, 0.9876], ["In", 0.7631, 0.9657, 0.0074], ["In", 0.5337, 0.789, 0.0055], ["In", 0.7265, 0.5433, 0.0141], ["O", 0.3102, 0.0636, 0.7044], ["O", 0.165, 0.5438, 0.464], ["O", 0.2232, 0.6666, 0.8003], ["O", 0.2057, 0.9571, 0.6404], ["O", 0.9434, 0.3094, 0.7258], ["Sr", 0.448, 0.7059, 0.4915], ["O", 0.0374, 0.298, 0.8871], ["O", 0.9878, 0.3102, 0.9599], ["Al", 0.0282, 0.259, 0.7632], ["O", 0.9621, 0.9267, 0.6276], ["O", 0.9572, 0.2971, 0.8073], ["O", 0.9699, 0.013, 0.4942], ["O", 0.6463, 0.2806, 0.478], ["O", 0.1913, 0.7235, 0.5932], ["O", 0.5484, 0.9569, 0.8256], ["O", 0.3884, 0.3823, 0.974], ["Al", 0.6789, 0.432, 0.7913], ["O", 0.6102, 0.6476, 0.5327], ["Sr", 0.4939, 0.994, 0.6819], ["O", 0.8738, 0.3752, 0.4559], ["Sr", 0.1307, 0.4793, 0.9084], ["Sr", 0.8296, 0.9623, 0.8276], ["Al", 0.7075, 0.4019, 0.9293], ["O", 0.7418, 0.4055, 0.8361], ["Al", 0.2331, 0.2965, 0.6521], ["Sr", 0.4707, 0.5712, 0.7637], ["O", 0.6132, 0.3877, 0.6175], ["O", 0.6365, 0.756, 0.9114], ["O", 0.3687, 0.7218, 0.6373], ["Al", 0.8119, 0.2871, 0.8194], ["O", 0.651, 0.1699, 0.7164], ["O", 0.4662, 0.2144, 0.6149], ["Sr", 0.1397, 0.2497, 0.5315], ["Al", 0.9411, 0.2359, 0.9163], ["O", 0.3204, 0.9318, 0.5799], ["Sr", 0.8506, 0.6671, 0.8751], ["O", 0.0462, 0.1338, 0.6848], ["Al", 0.2318, 0.0515, 0.6018], ["O", 0.7798, 0.438, 0.9723], ["Al", 0.7121, 0.7071, 0.7787], ["O", 0.7993, 0.4449, 0.534], ["Al", 0.5739, 0.9259, 0.7779], ["O", 0.915, 0.8658, 0.8884], ["Al", 0.1841, 0.0521, 0.679], ["O", 0.6789, 0.5305, 0.9092], ["Al", 0.874, 0.964, 0.9211], ["O", 0.478, 0.0055, 0.7516], ["O", 0.0134, 0.6771, 0.8336], ["Sr", 0.5364, 0.3122, 0.6826], ["O", 0.2608, 0.3549, 0.6068], ["Al", 0.128, 0.595, 0.8305], ["Al", 0.002, 0.9748, 0.5816], ["O", 0.2321, 0.5048, 0.5319], ["O", 0.1896, 0.7887, 0.4879], ["O", 0.3351, 0.3177, 0.6865], ["Sr", 0.307, 0.7412, 0.9337], ["O", 0.4544, 0.1967, 0.8572], ["O", 0.3444, 0.4089, 0.894], ["Al", 0.6428, 0.1688, 0.5086], ["O", 0.8261, 0.3292, 0.914], ["O", 0.7374, 0.9451, 0.6944], ["Sr", 0.533, 0.4536, 0.864], ["O", 0.608, 0.6121, 0.4546], ["O", 0.2244, 0.1569, 0.6397], ["Al", 0.6386, 0.8728, 0.6207], ["O", 0.6765, 0.5677, 0.7771], ["Al", 0.9183, 0.6613, 0.711], ["O", 0.8826, 0.9049, 0.9697], ["O", 0.75, 0.3101, 0.7718], ["O", 0.8999, 0.3144, 0.6485], ["O", 0.2665, 0.326, 0.483], ["Al", 0.6338, 0.5216, 0.6353], ["O", 0.5863, 0.7824, 0.7698], ["O", 0.4978, 0.1291, 0.9579], ["O", 0.4381, 0.6094, 0.8317], ["O", 0.5713, 0.6314, 0.609], ["O", 0.3785, 0.2195, 0.7599], ["Sr", 0.5532, 0.7719, 0.8475], ["O", 0.9246, 0.2457, 0.528], ["O", 0.0743, 0.9647, 0.8257], ["Al", 0.282, 0.4661, 0.4855], ["O", 0.7658, 0.8204, 0.6053], ["O", 0.7326, 0.3703, 0.695], ["O", 0.9549, 0.539, 0.9272], ["O", 0.6291, 0.015, 0.6245], ["O", 0.158, 0.1232, 0.469], ["Al", 0.3492, 0.0768, 0.752], ["O", 0.0253, 0.4319, 0.5041], ["Al", 0.8907, 0.1059, 0.5222], ["Al", 0.1364, 0.0786, 0.805], ["O", 0.2595, 0.5478, 0.956], ["Sr", 0.8135, 0.6318, 0.5575], ["Sr", 0.5713, 0.1816, 0.7925], ["O", 0.5729, 0.8513, 0.575], ["O", 0.042, 0.1165, 0.767], ["O", 0.6338, 0.9109, 0.9738], ["O", 0.1249, 0.4481, 0.8331], ["Al", 0.502, 0.687, 0.6516], ["Sr", 0.3538, 0.2231, 0.915], ["Sr", 0.3783, 0.9989, 0.8506], ["Sr", 0.0979, 0.8267, 0.8752], ["O", 0.9258, 0.0986, 0.923], ["O", 0.1578, 0.3092, 0.7523], ["O", 0.9159, 0.5275, 0.697], ["O", 0.3041, 0.1476, 0.5648], ["Al", 0.069, 0.3143, 0.8396], ["O", 0.804, 0.7661, 0.4959], ["O", 0.9174, 0.9303, 0.7439], ["Sr", 0.3197, 0.5394, 0.5907], ["O", 0.508, 0.956, 0.9092], ["Al", 0.0066, 0.2739, 0.6803], ["Sr", 0.5964, 0.4575, 0.5094], ["O", 0.0544, 0.6861, 0.7232], ["O", 0.7597, 0.0897, 0.5044], ["Al", 0.5499, 0.2988, 0.5865], ["O", 0.1613, 0.2085, 0.8279], ["Al", 0.8366, 0.4394, 0.6698], ["O", 0.4144, 0.5099, 0.4755], ["Al", 0.3549, 0.2666, 0.586], ["Al", 0.6333, 0.8953, 0.9237], ["Al", 0.6028, 0.6314, 0.9333], ["O", 0.1118, 0.0619, 0.5725], ["Sr", 0.7371, 0.9107, 0.5359], ["O", 0.6988, 0.9975, 0.7713], ["O", 0.8127, 0.7262, 0.7413], ["Al", 0.1081, 0.5475, 0.5119], ["O", 0.8905, 0.7737, 0.678], ["O", 0.7502, 0.7592, 0.8233], ["Sr", 0.8173, 0.0658, 0.6423], ["O", 0.3412, 0.8054, 0.8627], ["O", 0.4444, 0.3622, 0.5606], ["Sr", 0.9954, 0.8055, 0.4869], ["O", 0.2999, 0.0361, 0.9423], ["Sr", 0.2198, 0.9639, 0.5175], ["Sr", 0.1215, 0.4951, 0.7261], ["O", 0.6222, 0.6484, 0.9835], ["O", 0.5403, 0.3939, 0.7957], ["O", 0.0271, 0.6457, 0.5329], ["Al", 0.996, 0.044, 0.7252], ["Al", 0.5423, 0.7118, 0.5688], ["Al", 0.7882, 0.2665, 0.7247], ["O", 0.9635, 0.7003, 0.6061], ["Al", 0.0636, 0.7308, 0.572], ["O", 0.1104, 0.956, 0.7116], ["O", 0.4665, 0.5898, 0.9261], ["Al", 0.8891, 0.8016, 0.6286], ["O", 0.0314, 0.8602, 0.553], ["Sr", 0.4889, 0.042, 0.5713], ["Sr", 0.1178, 0.8039, 0.6657], ["O", 0.8805, 0.0464, 0.5686], ["O", 0.6374, 0.2245, 0.5566], ["Sr", 0.3228, 0.3413, 0.8176], ["O", 0.5413, 0.0651, 0.5011], ["O", 0.7768, 0.516, 0.6314], ["O", 0.7357, 0.9807, 0.9067], ["O", 0.4102, 0.8717, 0.9778], ["Al", 0.3755, 0.4823, 0.9354], ["Al", 0.9043, 0.424, 0.9473], ["O", 0.5903, 0.3239, 0.9323], ["O", 0.4002, 0.7138, 0.5602], ["O", 0.8531, 0.1272, 0.7185], ["O", 0.5433, 0.5609, 0.6742], ["O", 0.5659, 0.8126, 0.6586], ["Al", 0.8941, 0.3739, 0.5059], ["Al", 0.7321, 0.0538, 0.7278], ["Sr", 0.63, 0.1454, 0.8922], ["Al", 0.4394, 0.9949, 0.9516], ["Sr", 0.0877, 0.8206, 0.7736], ["Al", 0.8285, 0.8532, 0.7161], ["O", 0.1178, 0.3585, 0.6718], ["O", 0.3865, 0.8846, 0.4654], ["O", 0.2107, 0.6279, 0.8726], ["O", 0.7598, 0.1655, 0.837], ["Al", 0.3147, 0.679, 0.8407], ["O", 0.2666, 0.0328, 0.7898], ["Sr", 0.8039, 0.327, 0.5879], ["O", 0.1199, 0.787, 0.9442], ["Al", 0.3193, 0.7912, 0.5945], ["Al", 0.2972, 0.3184, 0.735], ["O", 0.32, 0.4506, 0.7524]]}, "structure_after_r2scan": {"lattice_angstrom": [[12.219, 0.0, 0.0], [0.0, 12.219, 0.0], [0.0, 0.0, 34.922]], "sites_fractional": [["In", 0.0171, 0.0478, 0.4388], ["In", 0.2488, 0.2174, 0.4355], ["In", 0.0144, 0.4539, 0.4371], ["In", 0.2515, 0.7939, 0.4329], ["In", 0.4963, 0.9856, 0.4469], ["In", 0.7431, 0.2713, 0.4309], ["In", 0.4893, 0.5163, 0.4206], ["In", 0.7288, 0.7048, 0.4452], ["As", 0.1341, 0.3482, 0.389], ["As", 0.3917, 0.1126, 0.3954], ["As", 0.1075, 0.896, 0.3918], ["As", 0.3529, 0.6468, 0.388], ["As", 0.6179, 0.3827, 0.3854], ["As", 0.8655, 0.1296, 0.3942], ["As", 0.6328, 0.8674, 0.4014], ["As", 0.8887, 0.6138, 0.4008], ["In", 0.9925, 0.2433, 0.3478], ["In", 0.2531, 0.0029, 0.3498], ["In", 0.9958, 0.7465, 0.3516], ["In", 0.244, 0.4962, 0.3493], ["In", 0.4961, 0.2451, 0.3482], ["In", 0.7451, 0.9922, 0.3521], ["In", 0.5059, 0.758, 0.3511], ["In", 0.7596, 0.509, 0.35], ["As", 0.125, 0.125, 0.3061], ["As", 0.375, 0.375, 0.3061], ["As", 0.125, 0.625, 0.3061], ["As", 0.375, 0.875, 0.3061], ["As", 0.625, 0.125, 0.3061], ["As", 0.875, 0.375, 0.3061], ["As", 0.625, 0.625, 0.3061], ["As", 0.875, 0.875, 0.3061], ["In", 0.0, 0.0, 0.2624], ["In", 0.25, 0.25, 0.2624], ["In", 0.0, 0.5, 0.2624], ["In", 0.25, 0.75, 0.2624], ["In", 0.5, 0.0, 0.2624], ["In", 0.75, 0.25, 0.2624], ["In", 0.5, 0.5, 0.2624], ["In", 0.75, 0.75, 0.2624], ["As", 0.125, 0.375, 0.2187], ["As", 0.375, 0.125, 0.2187], ["As", 0.125, 0.875, 0.2187], ["As", 0.375, 0.625, 0.2187], ["As", 0.625, 0.375, 0.2187], ["As", 0.875, 0.125, 0.2187], ["As", 0.625, 0.875, 0.2187], ["As", 0.875, 0.625, 0.2187], ["In", 0.0, 0.25, 0.1749], ["In", 0.25, 0.0, 0.1749], ["In", 0.0, 0.75, 0.1749], ["In", 0.25, 0.5, 0.1749], ["In", 0.5, 0.25, 0.1749], ["In", 0.75, 0.0, 0.1749], ["In", 0.5, 0.75, 0.1749], ["In", 0.75, 0.5, 0.1749], ["As", 0.125, 0.125, 0.1312], ["As", 0.375, 0.375, 0.1312], ["As", 0.125, 0.625, 0.1312], ["As", 0.375, 0.875, 0.1312], ["As", 0.625, 0.125, 0.1312], ["As", 0.875, 0.375, 0.1312], ["As", 0.625, 0.625, 0.1312], ["As", 0.875, 0.875, 0.1312], ["In", 0.0004, 0.9994, 0.0868], ["In", 0.2612, 0.2376, 0.0876], ["In", 0.9968, 0.507, 0.0864], ["In", 0.2493, 0.7493, 0.0863], ["In", 0.4894, 0.0121, 0.0879], ["In", 0.746, 0.2514, 0.0871], ["In", 0.4977, 0.4995, 0.0879], ["In", 0.7664, 0.7366, 0.0899], ["As", 0.1338, 0.3743, 0.0475], ["As", 0.3823, 0.1311, 0.0377], ["As", 0.1196, 0.8723, 0.0409], ["As", 0.3858, 0.6328, 0.0436], ["As", 0.6148, 0.3688, 0.043], ["As", 0.8585, 0.1112, 0.0416], ["As", 0.6338, 0.8747, 0.0588], ["As", 0.8924, 0.642, 0.0372], ["In", 0.9929, 0.2505, 0.0135], ["In", 0.2656, 0.973, 0.9989], ["In", 0.0071, 0.7852, 0.9816], ["In", 0.2839, 0.4756, 0.0071], ["In", 0.5212, 0.2598, 0.9832], ["In", 0.751, 0.9466, 0.0015], ["In", 0.5282, 0.7707, 0.0054], ["In", 0.7244, 0.5307, 0.0119], ["O", 0.2929, 0.0456, 0.703], ["O", 0.159, 0.5263, 0.4635], ["O", 0.2165, 0.6421, 0.7968], ["O", 0.1952, 0.9343, 0.6376], ["O", 0.9426, 0.2896, 0.7245], ["Sr", 0.4307, 0.6909, 0.4911], ["O", 0.0403, 0.2805, 0.8864], ["O", 0.988, 0.3051, 0.9585], ["Al", 0.0251, 0.2378, 0.7623], ["O", 0.9516, 0.9071, 0.6246], ["O", 0.9502, 0.2778, 0.8056], ["O", 0.9647, 0.9977, 0.4917], ["O", 0.6361, 0.2641, 0.4754], ["O", 0.1808, 0.7034, 0.5917], ["O", 0.5469, 0.9337, 0.8225], ["O", 0.391, 0.3724, 0.9725], ["Al", 0.6699, 0.4072, 0.7892], ["O", 0.598, 0.6276, 0.531], ["Sr", 0.4732, 0.9789, 0.6791], ["O", 0.8683, 0.3649, 0.4544], ["Sr", 0.133, 0.4602, 0.9057], ["Sr", 0.8306, 0.941, 0.8177], ["Al", 0.7082, 0.3867, 0.9262], ["O", 0.7309, 0.3774, 0.8342], ["Al", 0.2257, 0.2731, 0.6497], ["Sr", 0.4653, 0.5475, 0.7592], ["O", 0.6013, 0.3699, 0.616], ["O", 0.6374, 0.7381, 0.9075], ["O", 0.3557, 0.7002, 0.6363], ["Al", 0.8046, 0.2624, 0.8168], ["O", 0.5939, 0.1184, 0.7063], ["O", 0.4574, 0.1934, 0.6112], ["Sr", 0.1298, 0.2312, 0.5305], ["Al", 0.942, 0.2224, 0.9156], ["O", 0.3109, 0.912, 0.5778], ["Sr", 0.8446, 0.6541, 0.8721], ["O", 0.0305, 0.1093, 0.6832], ["Al", 0.2218, 0.0308, 0.5993], ["O", 0.7809, 0.4265, 0.9695], ["Al", 0.7054, 0.6829, 0.7756], ["O", 0.791, 0.4284, 0.5319], ["Al", 0.563, 0.9, 0.7742], ["O", 0.9058, 0.8513, 0.8867], ["Al", 0.1722, 0.0289, 0.6758], ["O", 0.6793, 0.5151, 0.9064], ["Al", 0.868, 0.9531, 0.9184], ["O", 0.4537, 0.9686, 0.7512], ["O", 0.0088, 0.6599, 0.8318], ["Sr", 0.5276, 0.2844, 0.6794], ["O", 0.2534, 0.3324, 0.6045], ["Al", 0.1213, 0.5756, 0.8283], ["Al", 0.9929, 0.9556, 0.5791], ["O", 0.2278, 0.4901, 0.5311], ["O", 0.1844, 0.7738, 0.4848], ["O", 0.3278, 0.2913, 0.684], ["Sr", 0.3067, 0.7251, 0.9267], ["O", 0.4458, 0.1726, 0.8538], ["O", 0.3438, 0.3901, 0.8921], ["Al", 0.6363, 0.1535, 0.5068], ["O", 0.8298, 0.3187, 0.9112], ["O", 0.7355, 0.9235, 0.6883], ["Sr", 0.5302, 0.4361, 0.8609], ["O", 0.5965, 0.6068, 0.4526], ["O", 0.2104, 0.1343, 0.6374], ["Al", 0.6302, 0.8543, 0.6192], ["O", 0.6713, 0.5427, 0.7749], ["Al", 0.9118, 0.6407, 0.7092], ["O", 0.8783, 0.8929, 0.9673], ["O", 0.7418, 0.2869, 0.7692], ["O", 0.8925, 0.2974, 0.6469], ["O", 0.2606, 0.3095, 0.483], ["Al", 0.6217, 0.5032, 0.6347], ["O", 0.5787, 0.7562, 0.7673], ["O", 0.5016, 0.1133, 0.9537], ["O", 0.4324, 0.587, 0.8281], ["O", 0.5572, 0.6105, 0.6078], ["O", 0.3665, 0.1912, 0.7593], ["Sr", 0.5498, 0.7485, 0.8436], ["O", 0.9159, 0.2283, 0.5253], ["O", 0.0529, 0.9429, 0.8221], ["Al", 0.276, 0.4494, 0.485], ["O", 0.7551, 0.7956, 0.6039], ["O", 0.7255, 0.3489, 0.6933], ["O", 0.9586, 0.5323, 0.9243], ["O", 0.626, 0.9964, 0.6188], ["O", 0.1528, 0.1092, 0.4666], ["Al", 0.3325, 0.0496, 0.7505], ["O", 0.0202, 0.4136, 0.5039], ["Al", 0.8824, 0.0885, 0.5195], ["Al", 0.121, 0.0555, 0.8033], ["O", 0.2611, 0.5354, 0.9526], ["Sr", 0.8014, 0.6151, 0.5566], ["Sr", 0.5595, 0.1553, 0.7869], ["O", 0.5635, 0.8308, 0.5732], ["O", 0.0295, 0.095, 0.7643], ["O", 0.6171, 0.888, 0.9706], ["O", 0.1185, 0.4283, 0.8308], ["Al", 0.4904, 0.6694, 0.6506], ["Sr", 0.3468, 0.2022, 0.9113], ["Sr", 0.3745, 0.9764, 0.8451], ["Sr", 0.0875, 0.8107, 0.8722], ["O", 0.9221, 0.0861, 0.9218], ["O", 0.1528, 0.2857, 0.7498], ["O", 0.9069, 0.5068, 0.6951], ["O", 0.2939, 0.1272, 0.5622], ["Al", 0.0628, 0.2949, 0.838], ["O", 0.7956, 0.7521, 0.4962], ["O", 0.9076, 0.913, 0.7417], ["Sr", 0.3135, 0.5197, 0.5905], ["O", 0.4984, 0.9288, 0.9063], ["Al", 0.9991, 0.2522, 0.6779], ["Sr", 0.5847, 0.4389, 0.5089], ["O", 0.0487, 0.6634, 0.7212], ["O", 0.7521, 0.0736, 0.501], ["Al", 0.5417, 0.2804, 0.5843], ["O", 0.1489, 0.1856, 0.8249], ["Al", 0.8269, 0.4217, 0.6673], ["O", 0.4069, 0.4942, 0.4732], ["Al", 0.347, 0.2465, 0.5824], ["Al", 0.6271, 0.8757, 0.9205], ["Al", 0.6027, 0.6156, 0.9304], ["O", 0.102, 0.0434, 0.5701], ["Sr", 0.7267, 0.897, 0.5363], ["O", 0.6826, 0.976, 0.7637], ["O", 0.8048, 0.7064, 0.7384], ["Al", 0.1025, 0.5298, 0.5115], ["O", 0.8873, 0.7533, 0.6762], ["O", 0.7451, 0.7369, 0.8197], ["Sr", 0.8099, 0.0503, 0.6394], ["O", 0.3357, 0.7849, 0.8577], ["O", 0.4367, 0.3423, 0.5576], ["Sr", 0.9879, 0.789, 0.4855], ["O", 0.3002, 0.023, 0.9429], ["Sr", 0.2126, 0.9487, 0.5157], ["Sr", 0.1184, 0.4738, 0.7246], ["O", 0.6193, 0.6343, 0.9807], ["O", 0.5319, 0.369, 0.7929], ["O", 0.0192, 0.629, 0.5305], ["Al", 0.994, 0.0165, 0.7232], ["Al", 0.5316, 0.6921, 0.5675], ["Al", 0.7971, 0.26, 0.7235], ["O", 0.9538, 0.6817, 0.6037], ["Al", 0.0541, 0.7123, 0.57], ["O", 0.1035, 0.9301, 0.7089], ["O", 0.4666, 0.5749, 0.9225], ["Al", 0.8794, 0.7821, 0.6269], ["O", 0.0255, 0.8419, 0.5506], ["Sr", 0.4798, 0.021, 0.5696], ["Sr", 0.1088, 0.778, 0.6626], ["O", 0.8722, 0.0271, 0.5654], ["O", 0.633, 0.2119, 0.5542], ["Sr", 0.3196, 0.3196, 0.8145], ["O", 0.5338, 0.0504, 0.5005], ["O", 0.7649, 0.4971, 0.6295], ["O", 0.7272, 0.9704, 0.9096], ["O", 0.3999, 0.8679, 0.9803], ["Al", 0.3767, 0.4667, 0.9324], ["Al", 0.9034, 0.4181, 0.9429], ["O", 0.5919, 0.3079, 0.9291], ["O", 0.3893, 0.6948, 0.5592], ["O", 0.8181, 0.1207, 0.7126], ["O", 0.5345, 0.5453, 0.6739], ["O", 0.5523, 0.7965, 0.656], ["Al", 0.8879, 0.3587, 0.5046], ["Al", 0.7043, 0.0353, 0.7194], ["Sr", 0.626, 0.1275, 0.8865], ["Al", 0.4417, 0.9816, 0.9484], ["Sr", 0.0907, 0.7984, 0.7703], ["Al", 0.8208, 0.8345, 0.7134], ["O", 0.1106, 0.3352, 0.6694], ["O", 0.3802, 0.8738, 0.4631], ["O", 0.2074, 0.6091, 0.8697], ["O", 0.7574, 0.1381, 0.8329], ["Al", 0.3099, 0.6574, 0.8363], ["O", 0.2477, 0.004, 0.7876], ["Sr", 0.7949, 0.3121, 0.5862], ["O", 0.125, 0.785, 0.9427], ["Al", 0.3081, 0.7718, 0.5935], ["Al", 0.2915, 0.2918, 0.7326], ["O", 0.3163, 0.4243, 0.7495]]}, "definitions": "The barrier for holes is the channel's valence edge less the insulator's, and that for electrons is the insulator's conduction edge less the channel's. By our own rule, the glass's valence edge passes over one filled level for every 20 anions, which in oxides usually puts it 0.2 to 0.7 eV under the highest, and with nitrogen can put it further. Its conduction edge passes over up to as many empty levels that are spread over fewer than ten atoms.", "run_times": ["r²SCAN and HSE06 on the channel's crystal in our DFT code (8 atoms): 52 s on 16 vCPUs (AMD EPYC).", "melt, quench and vibrations of the glass with PET-MAD, 6 runs (115 atoms): 1,566 to 2,793 s each on 4 vCPUs (AMD EPYC).", "r²SCAN relaxation of the glass in our DFT code, 6 runs (115 atoms): 110 to 306 s each on 16 vCPUs (AMD EPYC, Intel Xeon).", "levels of the glass in our DFT code, once with HSE06 and twice with dielectric-dependent PBE0, 6 runs (115 atoms): 234 to 694 s each on 16 vCPUs (AMD EPYC, Intel Xeon).", "melt and quench of the insulator on the channel with PET-MAD, 10 runs (268 atoms): 600 to 1,744 s each on 16 vCPUs (AMD EPYC, Intel Xeon).", "r²SCAN relaxation of the stack in our DFT code, 10 runs (268 atoms): 335 to 1,149 s each on 16 vCPUs (AMD EPYC, Intel Xeon)."]}